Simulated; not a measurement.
{"formula": "Mn11Ta4O21", "space_group": "P-3c1", "property": "effective masses", "method": {"name": "r²SCAN+U without spin–orbit coupling or phonons, as the bare bands' conductivity masses, averaged over each edge's carriers at 300 K", "program": "The DFT code and BoltzTraP2 26.3.1"}, "notes": ["A carrier's mass is the harmonic mean over directions.", "The distance to the next band is the least at one k-point, among the states within 0.1 eV of the edge.", "Spin–orbit coupling on its heavy atoms can change the masses markedly.", "The moments are held in their order, which a real crystal may have lost at 300 K. Another order, even of nearly the same energy, can halve or double a heavy mass.", "Values are capped at 50 mₑ. A heavier mass is only rough, and the interpolation's noise can make it far too light.", "These masses can depend strongly on the U, and with the same U two codes differed by a quarter in one of our tests. Real carriers in such a crystal may hop as small polarons, which are left out.", "The remaining notes are on the crystal's structure and ground state.", "In our tests on oxides of divalent Mn or Ni, the gap in r²SCAN with a U was mostly too narrow, by up to 1.8 eV.", "r²SCAN+U can choose the wrong magnetic order, or give one to a crystal that really has none."], "caution": "Some of these results are doubtful; see the notes after them.", "structure": {"cell": {"a": 5.374, "c": 33.974}, "sites": [["Mn", "2b", 0, 0, 0], ["Mn", "4c", 0, 0, 0.088], ["Mn", "4d", "1/3", "2/3", 0.0201], ["Mn", "4d", "1/3", "2/3", 0.1348], ["Mn", "4d", "1/3", "2/3", 0.2264], ["Mn", "4d", "1/3", "2/3", 0.3427], ["Ta", "4c", 0, 0, 0.2051], ["Ta", "4d", "1/3", "2/3", 0.429], ["O", "6f", 0.2771, 0, 0.25], ["O", "12g", 0.0314, 0.3335, 0.6809], ["O", "12g", 0.0356, 0.3802, 0.3932], ["O", "12g", 0.0461, 0.351, 0.9634]], "relaxed_in": "r²SCAN+U (U = 1.7 eV on Mn)", "starting_structure": "a calculated one from the Materials Project"}, "values": {"electron_mass_mₑ": 1.2, "electron_masses_by_direction_mₑ": {"in the ab plane": 0.82, "along c": "over 50"}, "electron_density_of_states_mass_mₑ": 1.0, "effective_density_of_conduction_states_at_300_K_per_cm3": 2.6e+19, "conduction_bottom_at": "Γ", "distance_to_the_next_conduction_band_of_its_spin_eV": 0.03, "hole_mass_mₑ": 5.0, "hole_masses_by_direction_mₑ": {"in the ab plane": 3.3, "along c": "over 50"}, "hole_density_of_states_mass_mₑ": 5.1, "effective_density_of_valence_states_at_300_K_per_cm3": 2.9e+20, "valence_top_at": "L", "distance_to_the_next_valence_band_of_its_spin_eV": 0.05}, "ground_state": {"method": "r²SCAN+U", "program": "dft", "energy_above_hull_meV_per_atom": 12, "magnetic_order": "antiferromagnetic"}, "notes_on_the_results": {"notes": ["Electrons, whose edge lies at Γ: 0.82 mₑ in the ab plane and 60 along c, with a harmonic mean of 1.22. Their density-of-states mass, with all bands and valleys, is 1.03 mₑ. At the edge's own wavevector, the next band of its spin lies 0.04 eV higher. Among the states within 0.1 eV of the edge, that vertical distance falls to about 0.03 eV.", "Holes, whose edge lies at L: 3.33 mₑ in the ab plane and over 11000 along c, with a harmonic mean of 5.00. Their density-of-states mass, with all bands and valleys, is 5.06 mₑ. At the edge's own wavevector, the next band of its spin lies 0.31 eV lower. Among the states within 0.1 eV of the edge, that vertical distance falls to about 0.05 eV."], "on_the_method": {"known_error": "We have no test on magnets or on bands as narrow as its holes', whose masses depend strongly on the functional and the U, and whose real carriers often hop as small polarons."}}, "run_times": {"this_property": ["r²SCAN+U single point with band energies, 8 runs (72 atoms, 98 k-points, spin-polarised): from 65 s (bands at 1 k-point) to 7.2 min (bands at 160 k-points) on 16 vCPUs (AMD EPYC), summing to 36 min.", "BoltzTraP2, band interpolation and Boltzmann transport (72 atoms, 32 bands, 103 irreducible k-points): 10 s on 4 vCPUs (AMD EPYC).", "Together these used 9.5 vCPU-hours."]}}